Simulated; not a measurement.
{"formula": "LaYbO3", "space_group": "Pnma", "property": "band gap and magnetic moments under pressure", "method": {"name": "r²SCAN, from cells of slightly less and more volume with the shape and atoms relaxed, at 0 K", "program": "dft", "known_error": "In our tests of r²SCAN on nine mostly stiff crystals without moments, the gap's dE/d ln V was on average 1.0 eV from the measured one and its dE/dP 7 meV per GPa, though a soft crystal's error per GPa can be many times that, and those tests say nothing of a magnet's slopes."}, "notes": ["The slopes leave out spin–orbit coupling, which can change them.", "The remaining notes are on the crystal's structure and ground state.", "r²SCAN binds trivalent Yb too weakly, by about 0.6 eV for each Yb atom beyond its usual error, and divalent YbCl₂ by 0.4, in our tests against measurement. It also puts Yb's filled 4f levels too high, which narrows the gap of a compound of divalent Yb or closes it.", "Beside the open 4f shell of trivalent Ce, Eu or Yb, the gap in r²SCAN usually opens at the 4f levels, and was 4 to 8 times too narrow in our tests on five oxides.", "With spin–orbit coupling a gap in r²SCAN is usually too narrow, so it needn't be nearer the real one than the gap without.", "r²SCAN can choose the wrong magnetic order, or give one to a crystal that really has none."], "caution": "Some of these results are doubtful; see the notes after them.", "values": {"gap_slope_with_pressure_meV_per_GPa": 0.9, "gap_slope_with_log_volume_eV": -0.13, "least_direct_gap_slope_with_log_volume_eV": -0.18, "log_moment_slope_with_log_volume": 0.01, "hydrostatic_bulk_modulus_GPa": 150}, "structure": {"cell": {"a": 6.015, "b": 8.406, "c": 5.835}, "sites": [["La", "4c", 0.0491, 0.25, 0.4845], ["Yb", "4a", 0, 0, 0], ["O", "4c", 0.4452, 0.25, 0.6225], ["O", "8d", 0.1975, 0.5658, 0.6966]], "relaxed_in": "r²SCAN", "starting_structure": "a calculated one from the Materials Project"}, "ground_state": {"method": "r²SCAN", "program": "dft", "energy_above_hull_meV_per_atom": 0, "band_gap_eV": 0.71, "band_gap_with_spin_orbit_eV": 0.6, "magnetic_order": "ferromagnetic", "kind_of_order_is_decided_in_this_method": false}, "notes_on_the_results": {"notes": ["With 2% less and more volume (steps of 0.02 in ln V), and the shape and atoms relaxed, in the same magnetic order, the pressure changes by +3.13 and −2.86 GPa, which is a bulk modulus of 150 GPa. Each 1% of volume changes a by 0.27%, b by 0.45% and c by 0.28%.", "The r²SCAN gap changes by +1 meV when squeezed and by −4 meV when stretched, so dE/d ln V is −0.13 eV and dE/dP is 0.9 meV per GPa. The two sides differ, so that slope is rough.", "The least direct gap changes by +2 meV when squeezed and by −5 meV when stretched, so its dE/d ln V is −0.18 eV and its dE/dP is 1.2 meV per GPa. The two sides differ, so that slope is rough.", "The integral of the spin density's size, which is 0.21 μB per atom, changes by −0.01% when squeezed and by +0.02% when stretched, so d ln m/d ln V is 0.01. The net moment doesn't change.", "A slope of under 1 eV in the volume is within the method's error, so even its sign is unsure.", "The remaining notes are on the crystal's structure and ground state.", "The crystal's relaxation began in space group Pna2_1 with 20 atoms in the primitive cell, and ended within 0.03 Å of the higher symmetry of space group Pnma.", "The magnetic order is undecided, since the lowest states are too close to rank with confidence.", "The gap depends on the order: in r²SCAN and on the same k-points, another state, with opposed spins and no net moment, has a gap that is 0.10 eV wider."]}, "run_times": {"this_property": ["r²SCAN relaxation in a fixed cell, 8 runs (20 atoms, 144 k-points, spin-polarised): from 5.1 min (1 step) to 12 min (6 steps) on 16 vCPUs (Intel Xeon), summing to 60 min.", "r²SCAN single point with band energies, 3 runs (20 atoms, 144 k-points, bands at 49 k-points, spin-polarised): 65 s to 1.9 min each on 16 vCPUs (Intel Xeon), summing to 4.8 min.", "Together these used 17 vCPU-hours."]}}